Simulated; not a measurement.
{"material": "amorphous SiO₂/largely crystalline HfO₂ with an oxide layer of 75% Ca and 25% P", "family": "dipole layers between amorphous silica and largely crystalline hafnia", "design": {"dopant": "P", "codopant": "Ca", "share": 75}, "added_cations_1e14_per_cm2": {"Ca": 5.44, "P": 1.81}, "method": "Learned potentials made this structure. NEP89 quenched the two films, and PET-MAD relaxed them, and then, with every mass set to 25 u, melted the middle of the stack at 5000 K, held it at 3200 K for 4.5 ps, cooled it to 1400 K in 9 ps and then to 100 K, and relaxed it. r²SCAN at 500 eV (PAW, Γ point, dipole correction) then relaxed it for up to 12 steps, towards 0.12 eV/Å. Atoms tagged 0 stayed where the potentials put them, and those tagged 2 moved as one body. The undoped stacks' and crystalline oxides' values were calculated beforehand in the DFT code, with the same PAW files. A threshold shift is the vacuum step of a blank, which is the same stack with a layer of HfO₂, less this stack's. In trials with P alone, no chain of bonds joined the silica to the hafnia in 3 of 16 cells. The shift of such a cell is that of two separate faces with the oxide between them, and not of a bonded gate stack.", "check_against_measurements": "This method missed its check: for six elements, differences between mean shifts were 0.32 V off, where 0.25 was allowed and predicting no change gives 0.44. That supports a large change's direction, and not its size. The other quantities are unchecked. No measured shift was compared for Ca. No measured shift was compared for P.", "limits": "There is no silicon channel, gate metal or fixed charge, and the layer was put at the interface by hand. The potentials have no explicit long-range electrostatics. PET-MAD's energies favour large dipoles more than r²SCAN's do, so it probably exaggerates differences between layers. The slab's free faces can set its gap. The melt's height is fixed by an assumed volume for each oxide, which the added thickness mostly repeats.", "note": "This is one small glass. Its step scatters from glass to glass by 0.6 to 1.2 V, depending on the layer, so only the mean of many is a prediction. A state's shares are as the DFT code divides it among the atoms, and another division would give other shares.", "zero_of_the_shifts": "The blank only adds HfO₂ to HfO₂, which should shift nothing, yet its vacuum step lies 0.26 ± 0.05 V from that of the stack with no layer, for an unknown cause. So the zero of these shifts is unsure by about that much, and those from the blank were mostly more negative than the measured ones.", "threshold_shift_of_all_cells_V": {"mean": -0.69, "standard_error": 0.088, "cells": 128, "mean_from_the_stack_with_no_layer": -0.425}, "r2SCAN": {"vacuum_step_hafnia_less_silica_eV": -0.703, "slab_gap_eV": 4.277, "highest_filled_state_shares": {"O": 0.93, "Si": 0.01, "Hf": 0.04, "Ca": 0.02, "P": 0.0}, "lowest_empty_state_shares": {"O": 0.4, "Si": 0.0, "Hf": 0.6, "Ca": 0.0, "P": 0.0}, "threshold_shift_V": -0.856, "largest_force_left_eV_per_angstrom": 0.142, "dopants": {"Ca": {"effective_coordination_number": 4.25, "oxygen_bond_angstrom": 2.306, "share_of_its_oxygens_on_Si": 0.44, "share_of_its_oxygens_on_Hf": 0.39}, "P": {"effective_coordination_number": 3.94, "oxygen_bond_angstrom": 1.545, "share_of_its_oxygens_on_Si": 0.0, "share_of_its_oxygens_on_Hf": 0.62}}, "Si_O_Si_bridges": 45, "oxygens_on_one_Si": 6, "O_O_bonds": 0}, "structure_from_the_learned_potentials": {"cell_angstrom": [10.5, 10.5, 29.0], "elements": "O O Si O O O O Si Si O O Si O O O Si O O Si Si Si O O Si O O O Si O O Si Si O O O O O Si Si O O O Si Si O O Si O O Si O O O O O O O O O Si O Si Si O O O O Si Si O O Si O Hf O Hf O Hf Hf O O Hf Hf O O O O Hf O O O O O O O Hf O Hf O Hf O Hf O O Hf O O Hf O O O Hf O Hf O O O O O Hf O O O Hf O O O O Hf Hf O Hf Hf Hf O O O Hf O O O O O Hf Ca Ca O Ca P O O Ca Ca O O O P O O O Ca O O", "tags": "0111010001010011100100100000110011000100101011101110101000011010111101111122111211212222112221121111121221112222222211111211121212211212222112221111111111111111111", "positions_angstrom": [[2.293, 9.936, 7.241], [7.672, 0.61, 10.201], [6.017, 6.333, 12.463], [2.901, 5.362, 10.895], [10.026, 10.475, 7.446], [9.887, 6.243, 12.24], [7.614, 9.796, 6.137], [3.198, 8.731, 6.646], [0.568, 2.601, 8.714], [3.701, 1.149, 12.457], [9.346, 1.275, 5.349], [4.73, 10.362, 12.372], [1.461, 1.271, 8.722], [9.196, 4.045, 5.481], [5.665, 2.756, 11.891], [6.827, 5.901, 9.729], [10.494, 3.984, 13.471], [6.15, 9.936, 8.293], [1.002, 10.329, 8.14], [6.937, 3.677, 11.587], [3.392, 6.002, 7.523], [3.493, 7.612, 7.799], [6.899, 4.929, 12.632], [0.441, 7.893, 5.846], [5.853, 1.203, 6.331], [0.282, 7.858, 7.488], [1.754, 5.787, 7.589], [6.083, 5.442, 6.788], [8.306, 6.486, 10.018], [5.226, 10.454, 10.712], [0.398, 6.431, 8.298], [9.341, 2.633, 6.27], [6.903, 4.31, 10.088], [3.58, 2.874, 10.39], [2.081, 8.043, 5.574], [0.166, 2.857, 7.172], [4.703, 9.292, 6.165], [2.939, 4.204, 9.745], [6.062, 10.117, 6.676], [10.09, 9.16, 5.265], [3.374, 3.736, 12.872], [6.029, 2.026, 8.792], [3.147, 5.298, 12.502], [9.2, 10.286, 6.041], [0.79, 9.56, 9.569], [1.418, 3.827, 9.323], [0.183, 9.654, 11.067], [9.614, 5.577, 7.702], [9.832, 0.542, 11.456], [4.054, 2.607, 11.923], [9.709, 2.418, 9.594], [6.267, 6.156, 8.231], [4.467, 6.122, 12.97], [4.55, 5.86, 6.322], [1.093, 9.31, 12.268], [10.116, 6.56, 5.334], [7.469, 5.895, 6.015], [5.995, 3.833, 6.792], [8.076, 2.392, 7.25], [6.17, 0.532, 9.518], [3.962, 9.076, 12.955], [9.087, 5.544, 6.126], [8.876, 1.611, 10.695], [3.85, 4.76, 8.492], [9.421, 8.535, 11.029], [1.89, 5.965, 13.308], [5.88, 6.605, 10.843], [9.618, 6.925, 10.834], [6.465, 2.39, 7.274], [8.236, 2.692, 11.756], [0.39, 6.603, 9.873], [0.214, 5.537, 13.48], [10.028, 7.224, 19.855], [8.291, 0.917, 19.626], [4.753, 0.553, 21.726], [8.245, 1.815, 23.304], [3.014, 9.944, 20.03], [1.236, 6.095, 19.598], [2.94, 3.384, 18.396], [6.491, 2.966, 23.733], [4.723, 2.406, 18.17], [6.445, 8.693, 18.388], [9.991, 4.401, 22.202], [8.145, 4.877, 18.133], [4.753, 5.803, 21.72], [9.998, 0.525, 23.679], [1.242, 0.558, 21.721], [4.747, 7.063, 23.302], [1.342, 4.788, 18.06], [9.539, 8.91, 16.236], [10.001, 8.216, 23.731], [8.249, 8.531, 21.918], [4.75, 8.53, 21.913], [6.564, 9.917, 19.997], [5.015, 4.997, 18.024], [4.746, 1.815, 23.304], [2.963, 7.23, 19.638], [4.759, 6.208, 19.656], [8.247, 2.325, 18.092], [6.564, 3.408, 18.444], [6.509, 1.917, 19.88], [1.243, 1.816, 23.303], [10.431, 6.374, 14.836], [1.242, 3.282, 21.912], [1.244, 7.066, 23.298], [1.262, 9.926, 18.074], [8.486, 0.56, 15.416], [10.013, 3.468, 18.236], [6.502, 0.525, 23.676], [4.745, 3.277, 21.91], [2.995, 5.773, 23.664], [9.998, 9.653, 22.205], [8.241, 5.809, 21.721], [2.994, 4.396, 22.199], [8.243, 3.282, 21.914], [1.237, 5.806, 21.718], [6.461, 4.671, 20.089], [4.845, 7.56, 18.062], [6.5, 7.248, 19.919], [10.091, 8.645, 18.344], [3.078, 4.679, 20.002], [2.995, 8.213, 23.73], [2.949, 1.965, 19.872], [4.695, 0.838, 19.59], [8.229, 7.548, 18.086], [6.496, 5.773, 23.678], [9.933, 9.9, 19.998], [6.495, 8.215, 23.735], [3.027, 8.681, 18.044], [6.501, 9.648, 22.207], [8.253, 0.558, 21.723], [1.265, 0.798, 19.571], [8.247, 6.143, 19.658], [6.494, 4.4, 22.204], [9.754, 3.921, 16.323], [9.993, 2.967, 23.731], [2.995, 0.524, 23.672], [8.247, 7.063, 23.306], [2.994, 2.965, 23.73], [4.727, 10.035, 18.038], [10.035, 1.932, 19.801], [1.248, 8.533, 21.908], [9.992, 5.774, 23.674], [2.998, 9.649, 22.205], [9.342, 2.594, 14.682], [5.209, 8.361, 14.842], [8.316, 10.18, 17.898], [1.786, 6.009, 16.154], [8.336, 9.865, 16.304], [3.0, 8.203, 16.056], [6.078, 10.477, 13.23], [2.052, 8.47, 13.916], [8.522, 5.899, 16.128], [3.582, 4.416, 16.221], [6.167, 3.816, 16.29], [5.469, 6.145, 15.719], [5.051, 4.873, 16.408], [1.282, 2.268, 18.001], [1.123, 7.379, 17.896], [10.009, 4.687, 19.995], [7.646, 9.398, 12.313], [6.729, 7.527, 13.226], [6.972, 9.114, 16.209]]}, "structure_after_r2SCAN": {"cell_angstrom": [10.5, 10.5, 29.0], "elements": "O O Si O O O O Si Si O O Si O O O Si O O Si Si Si O O Si O O O Si O O Si Si O O O O O Si Si O O O Si Si O O Si O O Si O O O O O O O O O Si O Si Si O O O O Si Si O O Si O Hf O Hf O Hf Hf O O Hf Hf O O O O Hf O O O O O O O Hf O Hf O Hf O Hf O O Hf O O Hf O O O Hf O Hf O O O O O Hf O O O Hf O O O O Hf Hf O Hf Hf Hf O O O Hf O O O O O Hf Ca Ca O Ca P O O Ca Ca O O O P O O O Ca O O", "tags": "0111010001010011100100100000110011000100101011101110101000011010111101111122111211212222112221121111121221112222222211111211121212211212222112221111111111111111111", "positions_angstrom": [[2.293, 9.936, 7.241], [7.724, 0.645, 10.122], [6.135, 6.358, 12.39], [2.976, 5.389, 10.834], [10.026, 10.475, 7.446], [9.928, 6.389, 12.236], [7.614, 9.796, 6.137], [3.198, 8.731, 6.646], [0.568, 2.601, 8.714], [3.85, 1.19, 12.534], [9.346, 1.275, 5.349], [4.878, 10.393, 12.314], [1.461, 1.271, 8.722], [9.196, 4.045, 5.481], [5.729, 2.842, 11.849], [6.878, 5.893, 9.7], [10.83, 4.007, 12.926], [6.15, 9.936, 8.293], [1.002, 10.329, 8.14], [7.034, 3.71, 11.564], [3.392, 6.002, 7.523], [3.493, 7.612, 7.799], [7.047, 4.974, 12.587], [0.441, 7.893, 5.846], [5.853, 1.203, 6.331], [0.282, 7.858, 7.488], [1.754, 5.787, 7.589], [6.083, 5.442, 6.788], [8.31, 6.58, 9.991], [5.214, 10.559, 10.666], [0.398, 6.431, 8.298], [9.341, 2.633, 6.27], [7.062, 4.306, 10.045], [3.594, 2.86, 10.404], [2.081, 8.043, 5.574], [0.166, 2.857, 7.172], [4.703, 9.292, 6.165], [2.959, 4.182, 9.741], [6.062, 10.117, 6.676], [10.09, 9.16, 5.265], [3.442, 3.794, 12.839], [6.029, 2.026, 8.792], [3.283, 5.354, 12.421], [9.2, 10.286, 6.041], [0.806, 9.574, 9.578], [1.436, 3.818, 9.32], [0.19, 9.713, 11.068], [9.614, 5.577, 7.702], [9.887, 0.632, 11.466], [4.13, 2.636, 11.926], [9.706, 2.447, 9.57], [6.267, 6.156, 8.231], [4.599, 6.143, 12.938], [4.55, 5.86, 6.322], [1.062, 9.426, 12.319], [10.116, 6.56, 5.334], [7.469, 5.895, 6.015], [5.995, 3.833, 6.792], [8.076, 2.392, 7.25], [6.207, 0.542, 9.503], [4.103, 9.099, 12.854], [9.087, 5.544, 6.126], [8.881, 1.629, 10.663], [3.85, 4.76, 8.492], [9.416, 8.634, 11.04], [2.038, 6.09, 13.186], [5.862, 6.51, 10.783], [9.608, 7.027, 10.813], [6.465, 2.39, 7.274], [8.3, 2.69, 11.769], [0.385, 6.659, 9.866], [0.397, 5.54, 13.259], [10.604, 7.018, 19.41], [8.852, 0.715, 19.147], [5.338, 0.356, 21.234], [8.83, 1.617, 22.813], [3.616, 9.739, 19.533], [1.792, 5.847, 19.127], [3.508, 3.175, 17.899], [7.076, 2.768, 23.242], [5.297, 2.191, 17.663], [7.038, 8.472, 17.92], [10.576, 4.203, 21.711], [8.736, 4.645, 17.639], [5.338, 5.605, 21.228], [10.583, 0.327, 23.187], [1.827, 0.361, 21.23], [5.332, 6.865, 22.81], [1.883, 4.559, 17.548], [10.25, 8.828, 15.785], [10.586, 8.018, 23.24], [8.834, 8.333, 21.427], [5.335, 8.332, 21.422], [7.161, 9.717, 19.498], [5.553, 4.782, 17.564], [5.331, 1.617, 22.813], [3.535, 7.009, 19.23], [5.335, 6.009, 19.189], [8.775, 2.105, 17.639], [7.118, 3.192, 17.986], [7.06, 1.724, 19.425], [1.828, 1.618, 22.812], [10.596, 6.086, 14.734], [1.827, 3.085, 21.42], [1.83, 6.868, 22.807], [1.833, 9.72, 17.628], [9.029, 0.243, 14.764], [10.573, 3.218, 17.689], [7.087, 0.327, 23.185], [5.33, 3.079, 21.418], [3.58, 5.576, 23.172], [10.583, 9.455, 21.714], [8.826, 5.611, 21.23], [3.579, 4.198, 21.708], [8.828, 3.084, 21.422], [1.822, 5.608, 21.227], [7.046, 4.478, 19.597], [5.406, 7.365, 17.608], [7.084, 7.046, 19.43], [10.67, 8.422, 17.898], [3.636, 4.465, 19.504], [3.58, 8.015, 23.238], [3.532, 1.761, 19.373], [5.281, 0.636, 19.084], [8.821, 7.379, 17.628], [7.081, 5.576, 23.186], [10.482, 9.706, 19.505], [7.08, 8.017, 23.244], [3.574, 8.466, 17.704], [7.086, 9.451, 21.716], [8.838, 0.36, 21.231], [1.834, 0.618, 19.081], [8.845, 5.931, 19.162], [7.079, 4.202, 21.712], [10.256, 3.416, 15.775], [10.578, 2.769, 23.24], [3.58, 0.326, 23.18], [8.832, 6.865, 22.814], [3.579, 2.767, 23.238], [5.332, 9.826, 17.525], [10.609, 1.732, 19.284], [1.833, 8.335, 21.416], [10.577, 5.577, 23.182], [3.584, 9.451, 21.713], [10.119, 2.25, 13.988], [5.476, 8.38, 14.671], [8.847, 10.026, 17.356], [2.226, 5.844, 15.713], [8.956, 9.65, 15.814], [3.452, 8.026, 15.717], [6.245, 10.476, 13.139], [2.228, 8.616, 13.876], [8.623, 5.337, 15.534], [4.139, 4.265, 15.731], [6.74, 3.677, 15.814], [6.068, 5.996, 15.333], [5.594, 4.71, 15.956], [1.876, 2.038, 17.494], [1.714, 7.174, 17.498], [10.581, 4.483, 19.5], [8.089, 9.465, 12.909], [6.896, 7.574, 13.039], [7.643, 8.84, 15.641]]}, "run_times": ["melt and quench of 2 cells with the learned potential PET-MAD, 64 runs (163 atoms): 2,156 to 5,299 s each on 4 vCPUs (AMD EPYC, Intel Xeon).", "r²SCAN relaxation, 128 runs (163 atoms): 114 to 1,486 s each on 16 vCPUs (AMD EPYC, Intel Xeon).", "HSE06 single point, 4 runs (163 atoms): 415 to 686 s each on 16 vCPUs (AMD EPYC, Intel Xeon)."]}